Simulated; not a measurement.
{"material": "amorphous SiO₂/largely crystalline HfO₂ with an oxide layer of 75% Ta and 25% Mo", "family": "dipole layers between amorphous silica and largely crystalline hafnia", "design": {"dopant": "Mo", "codopant": "Ta", "share": 75}, "added_cations_1e14_per_cm2": {"Mo": 1.81, "Ta": 5.44}, "method": "Learned potentials made this structure. NEP89 quenched the two films, and PET-MAD relaxed them, and then, with every mass set to 25 u, melted the middle of the stack at 5000 K, held it at 3200 K for 4.5 ps, cooled it to 1400 K in 9 ps and then to 100 K, and relaxed it. r²SCAN at 500 eV (PAW, Γ point, dipole correction) then relaxed it for up to 12 steps, towards 0.12 eV/Å. Atoms tagged 0 stayed where the potentials put them, and those tagged 2 moved as one body. The undoped stacks' and crystalline oxides' values were calculated beforehand in the DFT code, with the same PAW files. A threshold shift is the vacuum step of a blank, which is the same stack with a layer of HfO₂, less this stack's.", "check_against_measurements": "This method missed its check: for six elements, differences between mean shifts were 0.32 V off, where 0.25 was allowed and predicting no change gives 0.44. That supports a large change's direction, and not its size. The other quantities are unchecked. No measured shift was compared for Mo.", "limits": "There is no silicon channel, gate metal or fixed charge, and the layer was put at the interface by hand. The potentials have no explicit long-range electrostatics. PET-MAD's energies favour large dipoles more than r²SCAN's do, so it probably exaggerates differences between layers. The slab's free faces can set its gap. The melt's height is fixed by an assumed volume for each oxide, which the added thickness mostly repeats.", "note": "This is one small glass. Its step scatters from glass to glass by 0.6 to 1.2 V, depending on the layer, so only the mean of many is a prediction. A state's shares are as the DFT code divides it among the atoms, and another division would give other shares.", "zero_of_the_shifts": "The blank only adds HfO₂ to HfO₂, which should shift nothing, yet its vacuum step lies 0.26 ± 0.05 V from that of the stack with no layer, for an unknown cause. So the zero of these shifts is unsure by about that much, and those from the blank were mostly more negative than the measured ones.", "threshold_shift_of_all_cells_V": {"mean": -0.332, "standard_error": 0.071, "cells": 123, "mean_from_the_stack_with_no_layer": -0.061}, "r2SCAN": {"vacuum_step_hafnia_less_silica_eV": -1.461, "slab_gap_eV": 2.575, "highest_filled_state_shares": {"Si": 0.0, "O": 0.96, "Hf": 0.04, "Mo": 0.0, "Ta": 0.0}, "lowest_empty_state_shares": {"Si": 0.01, "O": 0.39, "Hf": 0.0, "Mo": 0.57, "Ta": 0.02}, "threshold_shift_V": 0.5, "largest_force_left_eV_per_angstrom": 0.102, "dopants": {"Mo": {"effective_coordination_number": 3.86, "oxygen_bond_angstrom": 1.786, "share_of_its_oxygens_on_Si": 0.25, "share_of_its_oxygens_on_Hf": 0.38}, "Ta": {"effective_coordination_number": 4.84, "oxygen_bond_angstrom": 1.927, "share_of_its_oxygens_on_Si": 0.12, "share_of_its_oxygens_on_Hf": 0.69}}, "Si_O_Si_bridges": 45, "oxygens_on_one_Si": 6, "O_O_bonds": 0}, "structure_from_the_learned_potentials": {"cell_angstrom": [10.5, 10.5, 30.0], "elements": "Si O Si O O Si Si O Si O O O O Si O Si O O O O Si O Si O O Si Si Si O O O O Si O O Si O O O Si O O O Si O Si O O O O O O O Si Si O O O O O O O Si Si Si O Si O O Si O O Hf Hf Hf Hf Hf O O O Hf Hf O Hf Hf O O O O O O Hf O O O O O O Hf Hf O Hf O O O O O O Hf O O O Hf O Hf O Hf Hf O O O O O Hf O Hf O O O O O Hf Hf O Hf Hf O O O O O O O O Mo O O O O O Ta Ta Ta O Mo O O O O O O Ta O Ta O O O O O O Ta O O", "tags": "11110010100100000000010111100001010100101010001010110011000111111111001122212222211122112112121211111212111212122212112122121212122112212111212211111111111111111111111111111", "positions_angstrom": [[7.316, 4.849, 9.031], [4.651, 2.954, 11.845], [0.928, 0.974, 11.603], [1.557, 10.12, 12.24], [0.617, 8.298, 5.742], [5.634, 7.336, 8.422], [5.527, 4.309, 11.571], [6.863, 6.361, 8.872], [9.892, 7.841, 11.636], [8.092, 10.269, 7.818], [0.619, 5.64, 5.878], [4.91, 7.778, 9.777], [3.835, 1.949, 5.252], [0.667, 4.243, 6.708], [4.625, 6.351, 7.596], [8.202, 0.136, 6.224], [4.425, 3.103, 7.493], [7.179, 9.641, 5.412], [0.771, 4.534, 8.306], [8.822, 2.155, 8.452], [4.677, 1.736, 8.331], [6.429, 4.119, 10.197], [8.435, 2.931, 7.085], [2.377, 9.35, 9.942], [1.016, 5.533, 18.789], [3.9, 6.862, 10.678], [3.678, 1.808, 11.235], [1.352, 7.004, 6.338], [7.817, 1.752, 6.101], [5.42, 7.312, 5.25], [9.778, 3.491, 6.386], [10.347, 8.536, 10.223], [3.579, 0.453, 5.894], [9.275, 3.618, 11.43], [2.006, 3.444, 6.275], [2.911, 9.496, 11.542], [9.753, 10.49, 5.743], [1.272, 7.04, 7.971], [3.367, 7.943, 11.765], [5.799, 8.831, 5.816], [4.01, 0.234, 11.573], [2.869, 7.014, 5.789], [2.119, 2.093, 11.656], [7.788, 0.97, 8.867], [6.238, 1.427, 8.655], [0.658, 9.84, 6.24], [8.865, 5.011, 9.384], [2.009, 0.063, 5.685], [0.592, 5.609, 10.51], [0.725, 9.852, 7.849], [8.095, 1.07, 10.501], [8.532, 10.159, 14.808], [3.978, 0.544, 7.473], [3.627, 3.347, 6.097], [0.635, 7.835, 14.274], [0.498, 0.627, 10.064], [5.976, 8.555, 7.409], [4.214, 4.76, 5.498], [7.401, 4.099, 7.608], [1.604, 6.797, 15.042], [0.659, 7.686, 12.661], [3.806, 1.954, 9.646], [9.583, 5.08, 10.8], [1.386, 5.833, 9.105], [8.726, 2.056, 11.688], [4.656, 5.659, 11.436], [0.858, 9.658, 9.46], [10.083, 5.72, 16.514], [4.566, 9.791, 5.334], [4.319, 6.324, 5.994], [10.06, 1.378, 12.335], [2.859, 6.088, 9.705], [6.824, 4.382, 23.218], [9.411, 2.629, 24.317], [4.161, 9.631, 24.309], [5.528, 2.595, 20.519], [9.413, 9.628, 24.314], [8.264, 0.882, 24.742], [5.415, 6.13, 22.733], [2.693, 6.131, 22.929], [1.577, 4.382, 23.22], [4.11, 6.675, 21.083], [7.581, 5.288, 15.272], [2.551, 4.234, 19.357], [9.41, 6.127, 24.316], [5.455, 4.384, 24.693], [3.194, 5.351, 17.445], [1.608, 4.681, 21.071], [0.205, 7.884, 24.683], [3.587, 9.906, 20.246], [5.129, 0.768, 18.933], [1.578, 7.882, 23.213], [1.872, 2.676, 18.268], [8.263, 4.382, 24.744], [2.135, 1.361, 15.549], [0.204, 4.377, 24.69], [4.339, 5.073, 19.99], [3.518, 2.591, 20.311], [1.994, 8.758, 19.45], [4.746, 6.728, 17.768], [6.65, 2.749, 18.798], [6.826, 7.877, 23.214], [7.638, 7.925, 16.192], [2.69, 2.634, 22.933], [10.171, 1.586, 16.579], [4.132, 2.368, 17.352], [4.386, 7.678, 16.106], [0.166, 2.624, 22.734], [8.373, 3.406, 19.703], [7.945, 6.128, 22.923], [5.773, 7.808, 21.043], [5.412, 2.64, 22.733], [6.828, 0.882, 23.215], [2.69, 9.632, 22.921], [3.094, 1.096, 18.987], [5.454, 0.883, 24.681], [6.095, 1.501, 17.161], [5.612, 9.7, 20.344], [8.264, 7.874, 24.742], [8.684, 4.101, 17.759], [7.94, 2.633, 22.928], [3.014, 7.885, 24.74], [1.443, 7.824, 17.64], [4.161, 2.633, 24.319], [3.823, 3.466, 14.858], [1.575, 0.881, 23.215], [1.191, 0.2, 20.067], [3.014, 0.88, 24.74], [9.254, 4.997, 20.426], [0.163, 9.633, 22.729], [5.455, 7.882, 24.686], [0.214, 6.196, 20.555], [0.771, 10.475, 16.503], [3.014, 4.385, 24.75], [4.162, 6.132, 24.319], [10.007, 3.476, 16.316], [5.413, 9.627, 22.726], [6.422, 0.907, 21.137], [2.151, 7.531, 21.129], [6.879, 3.98, 21.032], [0.17, 6.127, 22.736], [3.481, 9.4, 13.867], [0.204, 0.877, 24.688], [7.937, 9.629, 22.932], [8.166, 8.649, 14.209], [5.967, 8.546, 18.429], [9.226, 1.569, 20.02], [6.353, 8.605, 13.894], [6.425, 5.716, 17.776], [9.064, 6.418, 11.605], [9.811, 10.266, 19.918], [7.42, 3.599, 14.211], [7.758, 8.906, 17.988], [6.635, 2.675, 15.603], [2.868, 2.862, 16.097], [7.94, 9.522, 19.878], [8.793, 8.801, 12.458], [0.752, 9.288, 14.963], [7.514, 0.143, 17.29], [0.021, 8.297, 20.162], [5.093, 0.182, 15.927], [1.421, 6.164, 16.854], [8.688, 7.226, 18.348], [4.808, 9.129, 14.966], [1.427, 4.093, 16.044], [9.533, 7.444, 14.564], [9.899, 9.888, 18.091], [7.625, 2.204, 12.859], [6.442, 4.566, 12.877], [2.307, 10.203, 17.757], [8.102, 5.986, 16.953], [9.28, 3.479, 14.534], [3.676, 7.514, 19.225]]}, "structure_after_r2SCAN": {"cell_angstrom": [10.5, 10.5, 30.0], "elements": "Si O Si O O Si Si O Si O O O O Si O Si O O O O Si O Si O O Si Si Si O O O O Si O O Si O O O Si O O O Si O Si O O O O O O O Si Si O O O O O O O Si Si Si O Si O O Si O O Hf Hf Hf Hf Hf O O O Hf Hf O Hf Hf O O O O O O Hf O O O O O O Hf Hf O Hf O O O O O O Hf O O O Hf O Hf O Hf Hf O O O O O Hf O Hf O O O O O Hf Hf O Hf Hf O O O O O O O O Mo O O O O O Ta Ta Ta O Mo O O O O O O Ta O Ta O O O O O O Ta O O", "tags": "11110010100100000000010111100001010100101010001010110011000111111111001122212222211122112112121211111212111212122212112122121212122112212111212211111111111111111111111111111", "positions_angstrom": [[7.31, 4.845, 9.028], [4.653, 2.923, 11.827], [0.936, 0.942, 11.605], [1.571, 10.082, 12.224], [0.617, 8.298, 5.742], [5.634, 7.336, 8.422], [5.526, 4.277, 11.551], [6.863, 6.361, 8.872], [9.868, 7.811, 11.592], [8.092, 10.269, 7.818], [0.619, 5.64, 5.878], [4.907, 7.767, 9.78], [3.835, 1.949, 5.252], [0.667, 4.243, 6.708], [4.625, 6.351, 7.596], [8.202, 0.136, 6.224], [4.425, 3.103, 7.493], [7.179, 9.641, 5.412], [0.771, 4.534, 8.306], [8.822, 2.155, 8.452], [4.677, 1.736, 8.331], [6.423, 4.099, 10.178], [8.435, 2.931, 7.085], [2.36, 9.302, 9.916], [1.062, 5.438, 18.71], [3.902, 6.838, 10.675], [3.677, 1.775, 11.229], [1.352, 7.004, 6.338], [7.817, 1.752, 6.101], [5.42, 7.312, 5.25], [9.778, 3.491, 6.386], [10.319, 8.515, 10.183], [3.579, 0.453, 5.894], [9.286, 3.578, 11.414], [2.006, 3.444, 6.275], [2.905, 9.462, 11.493], [9.753, 10.49, 5.743], [1.272, 7.04, 7.971], [3.368, 7.921, 11.761], [5.799, 8.831, 5.816], [4.005, 0.195, 11.559], [2.869, 7.014, 5.789], [2.123, 2.061, 11.66], [7.788, 0.97, 8.867], [6.238, 1.427, 8.655], [0.658, 9.84, 6.24], [8.861, 4.988, 9.376], [2.009, 0.063, 5.685], [0.589, 5.59, 10.503], [0.725, 9.852, 7.849], [8.114, 1.029, 10.489], [8.497, 10.098, 14.753], [3.978, 0.544, 7.473], [3.627, 3.347, 6.097], [0.615, 7.756, 14.209], [0.509, 0.604, 10.066], [5.976, 8.555, 7.409], [4.214, 4.76, 5.498], [7.401, 4.099, 7.608], [1.596, 6.709, 14.952], [0.649, 7.647, 12.594], [3.795, 1.926, 9.642], [9.582, 5.048, 10.789], [1.386, 5.828, 9.102], [8.739, 2.015, 11.676], [4.654, 5.627, 11.423], [0.841, 9.635, 9.448], [10.131, 5.614, 16.449], [4.566, 9.791, 5.334], [4.319, 6.324, 5.994], [10.068, 1.336, 12.336], [2.857, 6.073, 9.705], [6.831, 4.245, 23.148], [9.418, 2.492, 24.246], [4.168, 9.494, 24.239], [5.561, 2.466, 20.455], [9.42, 9.492, 24.244], [8.271, 0.745, 24.672], [5.422, 5.993, 22.663], [2.7, 5.994, 22.859], [1.584, 4.245, 23.15], [4.117, 6.54, 21.026], [7.59, 5.236, 15.216], [2.577, 4.119, 19.273], [9.417, 5.991, 24.246], [5.462, 4.248, 24.623], [3.23, 5.228, 17.377], [1.638, 4.562, 20.993], [0.211, 7.747, 24.612], [3.618, 9.781, 20.168], [5.164, 0.644, 18.877], [1.584, 7.745, 23.143], [1.894, 2.568, 18.183], [8.27, 4.245, 24.674], [2.21, 1.243, 15.497], [0.211, 4.24, 24.62], [4.371, 4.973, 19.9], [3.553, 2.491, 20.229], [2.017, 8.638, 19.374], [4.801, 6.586, 17.757], [6.687, 2.629, 18.736], [6.833, 7.74, 23.144], [7.647, 7.846, 16.134], [2.697, 2.497, 22.863], [10.201, 1.494, 16.481], [4.166, 2.268, 17.327], [4.397, 7.522, 16.108], [0.173, 2.487, 22.664], [8.396, 3.307, 19.622], [7.952, 5.991, 22.852], [5.779, 7.679, 20.977], [5.418, 2.503, 22.663], [6.834, 0.745, 23.145], [2.697, 9.496, 22.851], [3.129, 0.978, 18.934], [5.46, 0.746, 24.611], [6.127, 1.385, 17.108], [5.631, 9.572, 20.282], [8.271, 7.738, 24.672], [8.737, 4.0, 17.688], [7.947, 2.496, 22.858], [3.021, 7.748, 24.67], [1.477, 7.723, 17.54], [4.168, 2.496, 24.249], [3.905, 3.342, 14.824], [1.582, 0.744, 23.145], [1.234, 0.091, 20.017], [3.021, 0.743, 24.67], [9.274, 4.902, 20.34], [0.17, 9.496, 22.659], [5.462, 7.745, 24.616], [0.246, 6.08, 20.471], [0.802, 10.39, 16.441], [3.02, 4.248, 24.68], [4.169, 5.995, 24.248], [10.051, 3.382, 16.229], [5.42, 9.49, 22.656], [6.444, 0.777, 21.075], [2.162, 7.4, 21.06], [6.907, 3.852, 20.965], [0.177, 5.99, 22.666], [3.47, 9.307, 13.932], [0.211, 0.74, 24.618], [7.944, 9.492, 22.862], [8.145, 8.581, 14.16], [6.01, 8.415, 18.382], [9.279, 1.482, 19.939], [6.331, 8.498, 13.856], [6.506, 5.604, 17.76], [9.044, 6.386, 11.573], [9.847, 10.171, 19.858], [7.422, 3.54, 14.182], [7.79, 8.81, 17.92], [6.666, 2.583, 15.571], [2.917, 2.755, 16.049], [7.989, 9.412, 19.809], [8.773, 8.764, 12.408], [0.73, 9.199, 14.91], [7.565, 0.053, 17.24], [0.064, 8.191, 20.083], [5.127, 0.036, 15.939], [1.479, 6.062, 16.761], [8.757, 7.15, 18.253], [4.818, 8.986, 14.979], [1.474, 3.983, 15.955], [9.517, 7.362, 14.494], [9.957, 9.794, 18.028], [7.619, 2.149, 12.824], [6.45, 4.52, 12.85], [2.323, 10.105, 17.706], [8.161, 5.886, 16.9], [9.289, 3.426, 14.463], [3.7, 7.402, 19.169]]}, "run_times": ["melt and quench of 2 cells with the learned potential PET-MAD, 64 runs (173 atoms): 2,261 to 5,002 s each on 4 vCPUs (AMD EPYC, Intel Xeon).", "r²SCAN relaxation, 128 runs (173 atoms): 143 to 1,154 s each on 16 vCPUs (AMD EPYC, Intel Xeon).", "HSE06 single point, 4 runs (173 atoms): 465 to 1,065 s each on 16 vCPUs (AMD EPYC, Intel Xeon)."]}